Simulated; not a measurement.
{"formula": "Ca3AuIn3Sn2", "space_group": "P-62m", "property": "electric field gradients and quadrupole couplings", "method": {"name": "r²SCAN", "program": "dft", "known_error": "In our tests on 74 crystals, 83 quadrupole couplings of various elements lay typically 10% from the measured ones, and within 25% four times in five, though small ones can be far off."}, "notes": ["The gradients are for atoms at rest. Vzz is the tensor's principal value of largest size. A coupling is the size of eQVzz/h, for the isotope's tabulated quadrupole moment Q (Stone, IAEA, INDC(NDS)-0833, 2021). The gradients are calculated with harder PAW data than usual, which can change the gradients at elements other than Au by about a tenth.", "Spin–orbit coupling is left out, which can move the gradients at and beside Au, In and Sn. In our tests it moved some heavy elements' by next to nothing, and Bi's in Bi₂Se₃ by over half."], "caution": "Some of these results are doubtful; see the notes after them.", "structure": {"cell": {"a": 7.665, "c": 4.587}, "sites": [["Ca", "3f", 0.4062, 0, 0], ["Au", "1a", 0, 0, 0], ["In", "3g", 0.761, 0, 0.5], ["Sn", "2d", "1/3", "2/3", 0.5]], "relaxed_in": "r²SCAN", "starting_structure": "a guess, made by putting other elements into a known structure and scaling its cell"}, "values": {"sites": {"Ca": {"Vzz_1e21_V_per_m2": -0.72, "asymmetry": 0.17, "isotope": "43Ca", "quadrupole_coupling_size_MHz": 0.713, "highest_NQR_line_MHz": 0.152}, "In": {"Vzz_1e21_V_per_m2": -6.7, "asymmetry": 0.05, "isotope": "115In", "quadrupole_coupling_size_MHz": 125, "highest_NQR_line_MHz": 20.9}, "Sn": {"Vzz_1e21_V_per_m2": -22.8, "asymmetry": 0.0}}}, "ground_state": {"method": "r²SCAN", "program": "dft", "energy_above_hull_meV_per_atom": 0, "magnetic_order": "none"}, "notes_on_the_results": {"notes": ["At Au, a coarser mesh of k-points changes the gradient by 15%.", "By Löwdin's projections, Au's d orbitals hold 9.60 electrons, and dxy + dx²−y² − (dxz + dyz)/2 − dz² is +0.05, with z along the axis of Vzz. These counts move charge from anions to cations, so they compare only between sites with like neighbours, and to about 0.03 electron. A positive imbalance makes Vzz more positive, but uneven p orbitals, which aren't counted, often outweigh it.", "At Ca, In and Sn, a coarser mesh of k-points may change the gradient by up to a quarter, or by 0.04 × 10²¹ V/m² where it is small."]}, "run_times": {"this_property": ["r²SCAN single point with electric field gradients (9 atoms, 2,178 k-points, 800 eV cutoff): 87 s on 16 vCPUs (AMD EPYC).", "r²SCAN single point with electric field gradients (9 atoms, 1,134 k-points, 800 eV cutoff): 2.6 min on 4 vCPUs (AMD EPYC).", "r²SCAN single point (9 atoms, 539 k-points): 39 s on 4 vCPUs (AMD EPYC).", "Together these used 36 vCPU-minutes."]}}